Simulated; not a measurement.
{"material": "monolayer MoTe₂ on Mg(0001)", "family": "contacts to monolayer semiconductors", "design": {"channel": "MoTe2", "contact": "Mg", "face": null}, "system": "monolayer MoTe₂ on Mg(0001)", "channel": "MoTe₂", "contact": "Mg", "contact_structure": "hcp", "contact_face": "(0001)", "method": "One unstrained sheet on a slab of the contact, relaxed in r²SCAN+rVV10 by our DFT code, with 0.1 eV of Gaussian smearing, from a structure that the learned potential PET-MAD had chosen and relaxed. The free sheet's HSE06 band edges, with spin–orbit shifts from r²SCAN in VASP, are placed by the electrostatic potential at the sheet's innermost atoms. The values are the cells' weighted mean.", "check_against_measurements": {"summary": "Against published spectra of 18 monolayers on clean conductors (such as those of Bruix et al.), hole barriers were 0.20 eV off (root mean square, and 0.64 at worst), and the change from one channel to another 0.13 eV off, while three monolayer transistors' electron barriers (Xing et al. and Liu et al.) were 0.16 to 0.63 eV under the calculated ones. The change from one contact to another is much less sure: in those spectra it was 0.23 eV off, no better than predicting no change (0.20), and in devices, mostly of thicker flakes that were calculated as one sheet, it was 0.34 eV off against 0.42, a gain that rests on one laboratory's series, with only 5 of 14 large calculated changes measured at half their size or more. One more measured contact gave no result, as its relaxation didn't settle. A later comparison, with one spectrum each of MoSSe, WSSe, PtTe₂, phosphorene, arsenene and PbI₂ (such as that of Sakano et al.), was worse: their hole barriers were 0.38 eV off (0.73 for phosphorene), and a change of channel 0.41 eV, against 0.73 for predicting none. Beyond those, only the dichalcogenides of Mo and W, PtSe₂, InSe and GaSe were compared. The other properties, the metallic compounds and most of the other contacts weren't.", "properties": {"electron barrier": {"bar": "missed, with an error of 0.23 eV in a change of contact in spectra, against 0.20 for predicting no change, though it met the bar in devices and, over all the spectra, for a change of channel", "least_change_taken_as_resolved": "0.45 eV"}, "hole barrier": {"bar": "missed, with an error of 0.23 eV in a change of contact in spectra, against 0.20 for predicting no change, though it met the bar in devices and, over all the spectra, for a change of channel", "least_change_taken_as_resolved": "0.45 eV"}}, "failed": {"a barrier's change between two contacts, against spectra": "an error in a change of 0.23 eV, against a bar of 0.40 and 0.20 for predicting no change, though it beat that against devices"}}, "limits": "This is an ideal, clean and static contact to an undoped sheet, unlike a metal that is evaporated straight onto one. The free sheet's edges are moved rigidly, which leaves out the contact's screening of the gap and the mixing of their states. Barriers read from transistors can be far lower. Only pure Fe, Co and Ni have spin, and no charge density wave is looked for, though a contact's free top layer can relax into one. The sheet can shift one thin slab's work function by up to about 0.3 eV.", "definitions": "The electron barrier is the sheet's conduction edge less the Fermi level, and the hole barrier the Fermi level less its valence edge. The spacing is between the two facing planes of atoms. The work of separation parts the two without letting either relax.", "free_sheet": {"structure": "2H", "lattice_A": [3.539, 3.539], "ionisation_energy_eV": 5.079, "electron_affinity_eV": 3.703}, "values": {"electron_barrier_eV": 0.474, "hole_barrier_eV": 0.902, "work_function_of_slab_underside_eV": 3.944, "vacuum_level_change_on_adding_sheet_eV": 0.236, "rigid_work_of_separation_J_per_m2": 0.371, "spacing_between_outer_planes_A": 3.113}, "cells": [{"contact_thickness": "4 planes", "contact_strains": [0.0051, 0.0051], "area_A2": 140.99, "weight": 0.5, "values": {"electron_barrier_eV": 0.463, "hole_barrier_eV": 0.913, "work_function_of_slab_underside_eV": 3.952, "vacuum_level_change_on_adding_sheet_eV": 0.216, "rigid_work_of_separation_J_per_m2": 0.356, "spacing_between_outer_planes_A": 3.136}, "largest_force_eV_per_A": 0.005, "structure_from_learned_potential": {"cell_A": [[-3.539, 12.259, 0.0], [-8.847, -9.194, 0.0], [0.0, 0.0, 28.337]], "symbols": ["Mo", "Te", "Te", "Mo", "Te", "Te", "Mo", "Te", "Te", "Mo", "Te", "Te", "Mo", "Te", "Te", "Mo", "Te", "Te", "Mo", "Te", "Te", "Mo", "Te", "Te", "Mo", "Te", "Te", "Mo", "Te", "Te", "Mo", "Te", "Te", "Mo", "Te", "Te", "Mo", "Te", "Te", "Mg", "Mg", "Mg", "Mg", "Mg", "Mg", "Mg", "Mg", "Mg", "Mg", "Mg", "Mg", "Mg", "Mg", "Mg", "Mg", "Mg", "Mg", "Mg", "Mg", "Mg", "Mg", "Mg", "Mg", "Mg", "Mg", "Mg", "Mg", "Mg", "Mg", "Mg", "Mg", "Mg", "Mg", "Mg", "Mg", "Mg", "Mg", "Mg", "Mg", "Mg", "Mg", "Mg", "Mg", "Mg", "Mg", "Mg", "Mg", "Mg", "Mg", "Mg", "Mg", "Mg", "Mg", "Mg", "Mg", "Mg", "Mg", "Mg", "Mg", "Mg", "Mg", "Mg", "Mg"], "positions_A": [[-14.952, -0.523, 19.538], [-14.945, 1.524, 21.32], [-14.954, 1.516, 17.729], [-16.717, 2.549, 19.526], [-16.721, 4.592, 21.31], [-16.719, 4.582, 17.704], [-18.494, 5.61, 19.514], [-18.493, 7.645, 21.318], [-18.5, 7.655, 17.723], [-13.181, 2.546, 19.514], [-13.188, 4.584, 21.31], [-13.18, 4.592, 17.702], [-14.953, 5.61, 19.51], [-14.951, 7.648, 21.309], [-14.959, 7.654, 17.704], [-16.726, 8.669, 19.522], [-16.711, 10.711, 21.316], [-16.732, 10.711, 17.725], [-11.422, 5.614, 19.523], [-11.421, 7.654, 21.321], [-11.409, 7.659, 17.73], [-13.187, 8.68, 19.517], [-13.181, 10.721, 21.306], [-13.18, 10.713, 17.7], [-14.95, 11.736, 19.508], [-14.95, 13.776, 21.302], [-14.959, 13.779, 17.697], [-7.882, 5.611, 19.536], [-7.875, 7.65, 21.337], [-7.878, 7.654, 17.747], [-9.644, 8.68, 19.541], [-9.647, 10.729, 21.319], [-9.636, 10.714, 17.731], [-11.416, 11.746, 19.511], [-11.42, 13.784, 21.303], [-11.411, 13.786, 17.697], [-13.19, 14.803, 19.506], [-13.194, 16.836, 21.314], [-13.187, 16.858, 17.724], [-2.66, 9.23, 14.762], [-4.852, 6.926, 14.766], [-1.781, 6.133, 14.78], [-7.038, 4.594, 14.765], [-3.967, 3.838, 14.777], [-0.879, 3.059, 14.777], [-9.261, 2.294, 14.756], [-6.192, 1.517, 14.778], [-3.108, 0.778, 14.777], [0.013, 0.023, 14.779], [-8.427, -0.786, 14.761], [-5.33, -1.54, 14.763], [-2.218, -2.263, 14.763], [-7.53, -3.853, 14.763], [-4.413, -4.594, 14.746], [-6.603, -6.908, 14.764], [-10.174, -1.277, 12.203], [-3.539, 5.619, 12.203], [-9.289, -4.342, 12.203], [-5.75, 3.32, 12.203], [-2.654, 2.554, 12.203], [-8.405, -7.406, 12.203], [-7.962, 1.022, 12.203], [-4.866, 0.255, 12.203], [-1.769, -0.511, 12.203], [-11.059, 1.788, 12.203], [-7.078, -2.043, 12.203], [-3.981, -2.809, 12.203], [-4.424, 8.683, 12.203], [-6.193, -5.108, 12.203], [-6.635, 6.385, 12.203], [-8.847, 4.086, 12.203], [-2.654, 9.194, 9.611], [-4.866, 6.896, 9.611], [-1.769, 6.129, 9.611], [-7.078, 4.597, 9.611], [-3.981, 3.831, 9.611], [-0.885, 3.065, 9.611], [-9.289, 2.298, 9.611], [-6.193, 1.532, 9.611], [-3.096, 0.766, 9.611], [0.0, 0.0, 9.611], [-8.405, -0.766, 9.611], [-5.308, -1.532, 9.611], [-2.212, -2.298, 9.611], [-7.52, -3.831, 9.611], [-4.424, -4.597, 9.611], [-6.635, -6.896, 9.611], [-10.174, -1.277, 7.0], [-3.539, 5.619, 7.0], [-9.289, -4.342, 7.0], [-5.75, 3.32, 7.0], [-2.654, 2.554, 7.0], [-8.405, -7.406, 7.0], [-7.962, 1.022, 7.0], [-4.866, 0.255, 7.0], [-1.769, -0.511, 7.0], [-11.059, 1.788, 7.0], [-7.078, -2.043, 7.0], [-3.981, -2.809, 7.0], [-4.424, 8.683, 7.0], [-6.193, -5.108, 7.0], [-6.635, 6.385, 7.0], [-8.847, 4.086, 7.0]]}, "structure_after_dft": {"cell_A": [[-3.539, 12.259, 0.0], [-8.847, -9.194, 0.0], [0.0, 0.0, 28.337]], "symbols": ["Mo", "Te", "Te", "Mo", "Te", "Te", "Mo", "Te", "Te", "Mo", "Te", "Te", "Mo", "Te", "Te", "Mo", "Te", "Te", "Mo", "Te", "Te", "Mo", "Te", "Te", "Mo", "Te", "Te", "Mo", "Te", "Te", "Mo", "Te", "Te", "Mo", "Te", "Te", "Mo", "Te", "Te", "Mg", "Mg", "Mg", "Mg", "Mg", "Mg", "Mg", "Mg", "Mg", "Mg", "Mg", "Mg", "Mg", "Mg", "Mg", "Mg", "Mg", "Mg", "Mg", "Mg", "Mg", "Mg", "Mg", "Mg", "Mg", "Mg", "Mg", "Mg", "Mg", "Mg", "Mg", "Mg", "Mg", "Mg", "Mg", "Mg", "Mg", "Mg", "Mg", "Mg", "Mg", "Mg", "Mg", "Mg", "Mg", "Mg", "Mg", "Mg", "Mg", "Mg", "Mg", "Mg", "Mg", "Mg", "Mg", "Mg", "Mg", "Mg", "Mg", "Mg", "Mg", "Mg", "Mg", "Mg"], "positions_A": [[-14.953, -0.532, 19.686], [-14.943, 1.519, 21.471], [-14.947, 1.505, 17.874], [-16.71, 2.543, 19.68], [-16.724, 4.589, 21.468], [-16.711, 4.581, 17.864], [-18.493, 5.606, 19.67], [-18.5, 7.643, 21.47], [-18.511, 7.65, 17.871], [-13.183, 2.542, 19.669], [-13.186, 4.583, 21.468], [-13.187, 4.597, 17.863], [-14.954, 5.608, 19.679], [-14.954, 7.651, 21.469], [-14.962, 7.646, 17.864], [-16.731, 8.661, 19.678], [-16.714, 10.707, 21.466], [-16.739, 10.693, 17.87], [-11.424, 5.618, 19.677], [-11.422, 7.659, 21.472], [-11.41, 7.669, 17.875], [-13.187, 8.676, 19.673], [-13.181, 10.723, 21.455], [-13.178, 10.711, 17.854], [-14.954, 11.729, 19.659], [-14.951, 13.773, 21.452], [-14.963, 13.776, 17.852], [-7.888, 5.608, 19.684], [-7.878, 7.649, 21.48], [-7.88, 7.651, 17.888], [-9.642, 8.68, 19.687], [-9.645, 10.729, 21.468], [-9.622, 10.715, 17.874], [-11.409, 11.742, 19.661], [-11.423, 13.783, 21.453], [-11.41, 13.787, 17.852], [-13.191, 14.804, 19.656], [-13.198, 16.838, 21.464], [-13.199, 16.867, 17.868], [-2.656, 9.235, 14.69], [-4.839, 6.947, 14.764], [-1.777, 6.131, 14.701], [-7.02, 4.594, 14.758], [-3.958, 3.843, 14.713], [-0.883, 3.035, 14.718], [-9.261, 2.282, 14.679], [-6.205, 1.521, 14.7], [-3.128, 0.784, 14.726], [0.009, 0.009, 14.696], [-8.442, -0.789, 14.697], [-5.365, -1.54, 14.769], [-2.235, -2.246, 14.766], [-7.544, -3.882, 14.766], [-4.415, -4.598, 14.777], [-6.594, -6.94, 14.762], [-10.174, -1.277, 12.099], [-3.539, 5.619, 12.099], [-9.289, -4.342, 12.099], [-5.75, 3.32, 12.099], [-2.654, 2.554, 12.099], [-8.405, -7.406, 12.099], [-7.962, 1.022, 12.099], [-4.866, 0.255, 12.099], [-1.769, -0.511, 12.099], [-11.059, 1.788, 12.099], [-7.078, -2.043, 12.099], [-3.981, -2.809, 12.099], [-4.424, 8.683, 12.099], [-6.193, -5.108, 12.099], [-6.635, 6.385, 12.099], [-8.847, 4.086, 12.099], [-2.654, 9.194, 9.5], [-4.866, 6.896, 9.5], [-1.769, 6.129, 9.5], [-7.078, 4.597, 9.5], [-3.981, 3.831, 9.5], [-0.885, 3.065, 9.5], [-9.289, 2.298, 9.5], [-6.193, 1.532, 9.5], [-3.096, 0.766, 9.5], [0.0, 0.0, 9.5], [-8.405, -0.766, 9.5], [-5.308, -1.532, 9.5], [-2.212, -2.298, 9.5], [-7.52, -3.831, 9.5], [-4.424, -4.597, 9.5], [-6.635, -6.896, 9.5], [-10.174, -1.277, 6.868], [-3.539, 5.619, 6.868], [-9.289, -4.342, 6.868], [-5.75, 3.32, 6.868], [-2.654, 2.554, 6.868], [-8.405, -7.406, 6.868], [-7.962, 1.022, 6.868], [-4.866, 0.255, 6.868], [-1.769, -0.511, 6.868], [-11.059, 1.788, 6.868], [-7.078, -2.043, 6.868], [-3.981, -2.809, 6.868], [-4.424, 8.683, 6.868], [-6.193, -5.108, 6.868], [-6.635, 6.385, 6.868], [-8.847, 4.086, 6.868]]}}, {"contact_thickness": "5 planes", "contact_strains": [0.0051, 0.0051], "area_A2": 140.99, "weight": 0.5, "values": {"electron_barrier_eV": 0.485, "hole_barrier_eV": 0.891, "work_function_of_slab_underside_eV": 3.936, "vacuum_level_change_on_adding_sheet_eV": 0.256, "rigid_work_of_separation_J_per_m2": 0.387, "spacing_between_outer_planes_A": 3.09}, "largest_force_eV_per_A": 0.008, "structure_from_learned_potential": {"cell_A": [[-3.539, 12.259, 0.0], [-8.847, -9.194, 0.0], [0.0, 0.0, 30.917]], "symbols": ["Mo", "Te", "Te", "Mo", "Te", "Te", "Mo", "Te", "Te", "Mo", "Te", "Te", "Mo", "Te", "Te", "Mo", "Te", "Te", "Mo", "Te", "Te", "Mo", "Te", "Te", "Mo", "Te", "Te", "Mo", "Te", "Te", "Mo", "Te", "Te", "Mo", "Te", "Te", "Mo", "Te", "Te", "Mg", "Mg", "Mg", "Mg", "Mg", "Mg", "Mg", "Mg", "Mg", "Mg", "Mg", "Mg", "Mg", "Mg", "Mg", "Mg", "Mg", "Mg", "Mg", "Mg", "Mg", "Mg", "Mg", "Mg", "Mg", "Mg", "Mg", "Mg", "Mg", "Mg", "Mg", "Mg", "Mg", "Mg", "Mg", "Mg", "Mg", "Mg", "Mg", "Mg", "Mg", "Mg", "Mg", "Mg", "Mg", "Mg", "Mg", "Mg", "Mg", "Mg", "Mg", "Mg", "Mg", "Mg", "Mg", "Mg", "Mg", "Mg", "Mg", "Mg", "Mg", "Mg", "Mg", "Mg", "Mg", "Mg", "Mg", "Mg", "Mg", "Mg", "Mg", "Mg", "Mg", "Mg", "Mg", "Mg", "Mg", "Mg", "Mg", "Mg"], "positions_A": [[-14.969, -0.518, 22.12], [-14.963, 1.528, 23.903], [-14.971, 1.521, 20.312], [-16.735, 2.553, 22.108], [-16.739, 4.595, 23.894], [-16.737, 4.587, 20.288], [-18.511, 5.613, 22.098], [-18.51, 7.648, 23.902], [-18.516, 7.658, 20.306], [-13.199, 2.55, 22.098], [-13.205, 4.588, 23.894], [-13.198, 4.596, 20.286], [-14.971, 5.614, 22.094], [-14.969, 7.652, 23.893], [-14.976, 7.658, 20.288], [-16.744, 8.673, 22.105], [-16.728, 10.715, 23.899], [-16.748, 10.715, 20.308], [-11.439, 5.618, 22.107], [-11.438, 7.658, 23.904], [-11.428, 7.662, 20.313], [-13.205, 8.683, 22.1], [-13.198, 10.724, 23.889], [-13.197, 10.717, 20.284], [-14.968, 11.74, 22.092], [-14.968, 13.779, 23.887], [-14.976, 13.783, 20.281], [-7.899, 5.614, 22.118], [-7.892, 7.654, 23.916], [-7.894, 7.658, 20.329], [-9.662, 8.684, 22.122], [-9.665, 10.732, 23.902], [-9.654, 10.718, 20.313], [-11.433, 11.75, 22.094], [-11.437, 13.787, 23.887], [-11.429, 13.79, 20.282], [-13.208, 14.806, 22.09], [-13.21, 16.84, 23.898], [-13.204, 16.86, 20.307], [-2.66, 9.23, 17.344], [-4.854, 6.927, 17.349], [-1.782, 6.134, 17.36], [-7.039, 4.595, 17.348], [-3.968, 3.838, 17.358], [-0.88, 3.059, 17.358], [-9.261, 2.295, 17.338], [-6.191, 1.518, 17.359], [-3.108, 0.778, 17.358], [0.012, 0.022, 17.36], [-8.427, -0.785, 17.343], [-5.331, -1.54, 17.346], [-2.219, -2.263, 17.347], [-7.531, -3.852, 17.347], [-4.415, -4.593, 17.327], [-6.604, -6.908, 17.348], [-10.174, -1.277, 14.789], [-3.539, 5.619, 14.789], [-9.289, -4.342, 14.789], [-5.75, 3.32, 14.789], [-2.654, 2.554, 14.789], [-8.405, -7.406, 14.789], [-7.962, 1.022, 14.789], [-4.866, 0.255, 14.789], [-1.769, -0.511, 14.789], [-11.059, 1.788, 14.789], [-7.078, -2.043, 14.789], [-3.981, -2.809, 14.789], [-4.424, 8.683, 14.789], [-6.193, -5.108, 14.789], [-6.635, 6.385, 14.789], [-8.847, 4.086, 14.789], [-2.654, 9.194, 12.204], [-4.866, 6.896, 12.204], [-1.769, 6.129, 12.204], [-7.078, 4.597, 12.204], [-3.981, 3.831, 12.204], [-0.885, 3.065, 12.204], [-9.289, 2.298, 12.204], [-6.193, 1.532, 12.204], [-3.096, 0.766, 12.204], [0.0, 0.0, 12.204], [-8.405, -0.766, 12.204], [-5.308, -1.532, 12.204], [-2.212, -2.298, 12.204], [-7.52, -3.831, 12.204], [-4.424, -4.597, 12.204], [-6.635, -6.896, 12.204], [-10.174, -1.277, 9.609], [-3.539, 5.619, 9.609], [-9.289, -4.342, 9.609], [-5.75, 3.32, 9.609], [-2.654, 2.554, 9.609], [-8.405, -7.406, 9.609], [-7.962, 1.022, 9.609], [-4.866, 0.255, 9.609], [-1.769, -0.511, 9.609], [-11.059, 1.788, 9.609], [-7.078, -2.043, 9.609], [-3.981, -2.809, 9.609], [-4.424, 8.683, 9.609], [-6.193, -5.108, 9.609], [-6.635, 6.385, 9.609], [-8.847, 4.086, 9.609], [-2.654, 9.194, 7.0], [-4.866, 6.896, 7.0], [-1.769, 6.129, 7.0], [-7.078, 4.597, 7.0], [-3.981, 3.831, 7.0], [-0.885, 3.065, 7.0], [-9.289, 2.298, 7.0], [-6.193, 1.532, 7.0], [-3.096, 0.766, 7.0], [0.0, 0.0, 7.0], [-8.405, -0.766, 7.0], [-5.308, -1.532, 7.0], [-2.212, -2.298, 7.0], [-7.52, -3.831, 7.0], [-4.424, -4.597, 7.0], [-6.635, -6.896, 7.0]]}, "structure_after_dft": {"cell_A": [[-3.539, 12.259, 0.0], [-8.847, -9.194, 0.0], [0.0, 0.0, 30.917]], "symbols": ["Mo", "Te", "Te", "Mo", "Te", "Te", "Mo", "Te", "Te", "Mo", "Te", "Te", "Mo", "Te", "Te", "Mo", "Te", "Te", "Mo", "Te", "Te", "Mo", "Te", "Te", "Mo", "Te", "Te", "Mo", "Te", "Te", "Mo", "Te", "Te", "Mo", "Te", "Te", "Mo", "Te", "Te", "Mg", "Mg", "Mg", "Mg", "Mg", "Mg", "Mg", "Mg", "Mg", "Mg", "Mg", "Mg", "Mg", "Mg", "Mg", "Mg", "Mg", "Mg", "Mg", "Mg", "Mg", "Mg", "Mg", "Mg", "Mg", "Mg", "Mg", "Mg", "Mg", "Mg", "Mg", "Mg", "Mg", "Mg", "Mg", "Mg", "Mg", "Mg", "Mg", "Mg", "Mg", "Mg", "Mg", "Mg", "Mg", "Mg", "Mg", "Mg", "Mg", "Mg", "Mg", "Mg", "Mg", "Mg", "Mg", "Mg", "Mg", "Mg", "Mg", "Mg", "Mg", "Mg", "Mg", "Mg", "Mg", "Mg", "Mg", "Mg", "Mg", "Mg", "Mg", "Mg", "Mg", "Mg", "Mg", "Mg", "Mg", "Mg", "Mg", "Mg"], "positions_A": [[-14.97, -0.528, 22.269], [-14.96, 1.525, 24.052], [-14.965, 1.508, 20.456], [-16.728, 2.548, 22.261], [-16.741, 4.594, 24.048], [-16.728, 4.584, 20.44], [-18.511, 5.61, 22.249], [-18.516, 7.645, 24.05], [-18.529, 7.655, 20.452], [-13.2, 2.547, 22.248], [-13.205, 4.588, 24.047], [-13.204, 4.602, 20.439], [-14.971, 5.612, 22.257], [-14.97, 7.654, 24.048], [-14.981, 7.65, 20.44], [-16.747, 8.664, 22.258], [-16.728, 10.711, 24.046], [-16.758, 10.698, 20.451], [-11.442, 5.623, 22.258], [-11.441, 7.663, 24.052], [-11.425, 7.673, 20.456], [-13.205, 8.68, 22.251], [-13.198, 10.727, 24.033], [-13.195, 10.714, 20.429], [-14.971, 11.733, 22.237], [-14.968, 13.777, 24.03], [-14.981, 13.78, 20.427], [-7.905, 5.613, 22.267], [-7.895, 7.653, 24.064], [-7.897, 7.656, 20.473], [-9.659, 8.684, 22.271], [-9.663, 10.736, 24.049], [-9.638, 10.718, 20.455], [-11.426, 11.747, 22.239], [-11.44, 13.787, 24.031], [-11.427, 13.791, 20.428], [-13.209, 14.808, 22.235], [-13.217, 16.841, 24.045], [-13.216, 16.873, 20.45], [-2.657, 9.238, 17.32], [-4.84, 6.952, 17.385], [-1.778, 6.131, 17.33], [-7.016, 4.596, 17.382], [-3.956, 3.846, 17.344], [-0.883, 3.032, 17.348], [-9.257, 2.28, 17.311], [-6.204, 1.52, 17.33], [-3.13, 0.785, 17.354], [0.009, 0.009, 17.326], [-8.445, -0.792, 17.325], [-5.369, -1.542, 17.388], [-2.24, -2.243, 17.386], [-7.546, -3.886, 17.387], [-4.417, -4.597, 17.394], [-6.592, -6.943, 17.384], [-10.174, -1.277, 14.715], [-3.539, 5.619, 14.715], [-9.289, -4.342, 14.715], [-5.75, 3.32, 14.715], [-2.654, 2.554, 14.715], [-8.405, -7.406, 14.715], [-7.962, 1.022, 14.715], [-4.866, 0.255, 14.715], [-1.769, -0.511, 14.715], [-11.059, 1.788, 14.715], [-7.078, -2.043, 14.715], [-3.981, -2.809, 14.715], [-4.424, 8.683, 14.715], [-6.193, -5.108, 14.715], [-6.635, 6.385, 14.715], [-8.847, 4.086, 14.715], [-2.654, 9.194, 12.114], [-4.866, 6.896, 12.114], [-1.769, 6.129, 12.114], [-7.078, 4.597, 12.114], [-3.981, 3.831, 12.114], [-0.885, 3.065, 12.114], [-9.289, 2.298, 12.114], [-6.193, 1.532, 12.114], [-3.096, 0.766, 12.114], [0.0, 0.0, 12.114], [-8.405, -0.766, 12.114], [-5.308, -1.532, 12.114], [-2.212, -2.298, 12.114], [-7.52, -3.831, 12.114], [-4.424, -4.597, 12.114], [-6.635, -6.896, 12.114], [-10.174, -1.277, 9.519], [-3.539, 5.619, 9.519], [-9.289, -4.342, 9.519], [-5.75, 3.32, 9.519], [-2.654, 2.554, 9.519], [-8.405, -7.406, 9.519], [-7.962, 1.022, 9.519], [-4.866, 0.255, 9.519], [-1.769, -0.511, 9.519], [-11.059, 1.788, 9.519], [-7.078, -2.043, 9.519], [-3.981, -2.809, 9.519], [-4.424, 8.683, 9.519], [-6.193, -5.108, 9.519], [-6.635, 6.385, 9.519], [-8.847, 4.086, 9.519], [-2.654, 9.194, 6.883], [-4.866, 6.896, 6.883], [-1.769, 6.129, 6.883], [-7.078, 4.597, 6.883], [-3.981, 3.831, 6.883], [-0.885, 3.065, 6.883], [-9.289, 2.298, 6.883], [-6.193, 1.532, 6.883], [-3.096, 0.766, 6.883], [0.0, 0.0, 6.883], [-8.405, -0.766, 6.883], [-5.308, -1.532, 6.883], [-2.212, -2.298, 6.883], [-7.52, -3.831, 6.883], [-4.424, -4.597, 6.883], [-6.635, -6.896, 6.883]]}}], "run_times": ["starting structure from the learned potential PET-MAD, 2 runs (103 to 119 atoms): 46 to 52 s each on 16 vCPUs (AMD EPYC).", "r²SCAN+rVV10 relaxation in our DFT code, 2 runs (103 to 119 atoms): 884 to 983 s each on 60 vCPUs (Intel Xeon).", "r²SCAN+rVV10 single point in our DFT code, 2 runs (103 to 119 atoms): 227 to 283 s each on 60 vCPUs (AMD EPYC).", "r²SCAN+rVV10 single points on the whole and its two parts in our DFT code, 2 runs (103 to 119 atoms): 240 to 319 s each on 60 vCPUs (Intel Xeon)."]}